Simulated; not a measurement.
{"formula": "Li2GeTeO6", "space_group": "R3", "property": "band gap", "method": {"name": "HSE06, without phonons or spin–orbit coupling, but for the values that name the coupling", "program": "dft", "known_error": "In our tests on crystals other than halides to which it gave 4 to 6 eV, HSE06 missed 14 measured band gaps by 0.4 eV on average, nearly always too narrow, and 28 edges of absorption by as much, either way."}, "notes": ["HSE06's band edges were sought on its k-mesh, at points where the ground state's bands lie at or near their edges, and where its own levels pointed to a narrower gap. So a place that symmetry doesn't fix is usually taken from those bands, and is only rough.", "The change that spin–orbit coupling makes to the gap is from HSE06 made self-consistent with it.", "Coordinates of k are in the reciprocal axes of the conventional cell."], "structure": {"cell": {"a": 5.011, "c": 14.324}, "sites": [["Li", "3a", 0, 0, 0], ["Li", "3a", 0, 0, 0.2652], ["Ge", "3a", 0, 0, 0.4708], ["Te", "3a", 0, 0, 0.7905], ["O", "9b", 0.0147, 0.6395, 0.0552], ["O", "9b", 0.039, 0.3397, 0.5377]], "relaxed_in": "r²SCAN", "starting_structure": "a calculated one from the Materials Project"}, "values": {"band_gap_eV": 5.26, "gap_type": "indirect", "valence_top_at": "near k = (0.3, −0.19, 0.2)", "conduction_bottom_at": "Γ", "least_direct_gap_eV": 5.46, "least_direct_gap_at": "near k = (0.04, −0.03, 0.05)", "band_gap_with_spin_orbit_eV": 5.26, "least_direct_gap_with_spin_orbit_eV": 5.47}, "measured": ["Measured: band gap 4.65 eV (powder, diffuse reflectance)."], "ground_state": {"method": "r²SCAN", "program": "dft", "energy_above_hull_meV_per_atom": 0, "band_gap_eV": 4.1, "band_gap_with_spin_orbit_eV": 4.11, "magnetic_order": "none"}, "run_times": {"this_property": ["HSE06 single point with band energies, 2 runs (10 atoms, bands at 2 k-points): 9 s (4×4×4 k-mesh) and 10 s (50 k-points) on 16 vCPUs.", "HSE06+SOC single point with band energies (10 atoms, 50 k-points, bands at 2 k-points): 2.8 min on 16 vCPUs (Intel Xeon).", "Together these used 49 vCPU-minutes."]}}